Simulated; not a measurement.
{"material": "amorphous Si₇₇H₂₃ at 2.068 g/cm³", "family": "covalent amorphous films", "design": {"base": "Si", "second": "H", "second_percent": 23, "third": null, "third_percent": 0, "fourth": null, "fourth_percent": 0, "packing": 93}, "nominal_atomic_percent": {"H": 23.0, "Si": 77.0}, "method": "One cell of this glass, which learned potentials quenched from the melt and DFT then relaxed. One cell's values scatter about the glass's. Springs hindered gas molecules from forming while it was hot, and where there is Si they also hinder any O from bonding to C or H. The density is an input. So fast a quench leaves far more dangling bonds than a real film has, and the composition may really crystallise or unmix. VASP then calculated the cells in r²SCAN+rVV10 at one k-point, without spin. A cell counts as relaxed if no force is over 0.15 eV/Å. A learned potential proposes how the ions follow a strain or a field, and directions in which it slides are pinned. That can leave one cell's modulus a fifth too high. The moduli are Voigt's averages, an upper bound. Neighbours are counted within 0.4 Å of the sum of their covalent radii but not across four-membered rings, and their means are over the atoms other than hydrogen. The mean bond length averages each kind of bond's median, and leaves out bonds to hydrogen. The formation energy is from the elements' crystals and molecules, whose runs had their own cutoff and k-meshes, with no correction. The electrons' responses are plain r²SCAN's. The spectrum is of independent electrons on a finer mesh, with the empty bands raised by HSE06's shift. The index is at 633 nm, from ε∞ in a finite field, with that spectrum's dispersion. A defect's absorption can pull a cell's index below √ε∞.", "check_against_measurements": {"summary": "Against measurements on deposited films, at their measured densities, this method's mean error, and its root-mean-square error in a change, were: Young's modulus 15% high and 31% (9 cases, and 4 with no value); index 31% high and 76% (10 cases, and 7 with no value); dielectric constant κ 4% low and 23% (13 cases, and 1 with no value). Over amorphous materials of all sorts, they were 1% high and 2% for 50 bond lengths, and 1% high and 13% for 53 coordination numbers. The index did no better than predicting no change. No formation energy or thermal conductivity was compared.", "properties": {"Young's modulus": {"bar": "missed, with an error in a change of 31%, against a bar of 22% and 143% for predicting no change", "least_change_taken_as_resolved": "37%"}, "dielectric constant κ": {"bar": "missed, with an error in a change of 23%, against a bar of 15% and 40% for predicting no change", "least_change_taken_as_resolved": "27%"}, "mean bond length": {"bar": "missed, with an error in a change of 2.7% among films, against a bar of 2% and 22% for predicting no change", "least_change_taken_as_resolved": "4%"}, "mean coordination number": {"bar": "missed, with an error in a change of 13% (15% among films), against a bar of 10% and 69% for predicting no change", "least_change_taken_as_resolved": "17%"}}, "failed": {"refractive index": "an error in a change of 76%, against a bar of 3.5% and 18% for predicting no change"}}, "atoms_in_the_cell": {"H": 28, "Si": 94}, "density_g_per_cm3": 2.068, "youngs_modulus_gpa": 84.317, "mean_coordination": 3.979, "mean_bond_length_angstrom": 2.339, "formation_energy_ev_per_atom": 0.206, "pressure_gpa": 1.995, "bulk_modulus_gpa": 58.479, "shear_modulus_gpa": 33.467, "failures": [], "structure_from_the_learned_potential": {"cubic_cell_side_angstrom": 12.892, "positions_angstrom": {"H": [[0.029, 12.047, 9.895], [6.888, 9.003, 4.424], [2.856, 12.829, 5.073], [9.592, 1.391, 10.759], [5.819, 0.788, 4.8], [8.617, 0.617, 8.697], [11.225, 5.741, 7.291], [9.091, 11.16, 6.756], [4.464, 7.584, 4.348], [2.927, 8.935, 5.653], [12.491, 9.326, 7.122], [4.953, 11.397, 4.75], [8.928, 5.577, 7.364], [9.472, 0.294, 6.495], [8.537, 4.924, 4.71], [1.188, 7.019, 3.014], [9.646, 9.247, 5.29], [12.283, 8.023, 4.784], [8.589, 10.641, 4.273], [7.973, 12.725, 5.248], [8.015, 10.217, 1.427], [6.699, 11.796, 12.81], [12.541, 11.126, 3.988], [5.696, 10.267, 2.802], [2.027, 6.684, 5.423], [10.9, 12.447, 9.413], [12.055, 12.731, 7.693], [3.525, 9.285, 3.509]], "Si": [[5.141, 2.845, 12.042], [4.344, 0.322, 7.481], [8.069, 9.169, 11.48], [4.77, 10.915, 7.383], [8.243, 7.186, 2.277], [7.855, 5.017, 1.486], [2.482, 9.497, 10.613], [1.222, 10.622, 12.249], [10.313, 11.131, 9.743], [2.652, 4.0, 8.787], [1.319, 3.527, 12.199], [8.987, 1.321, 7.439], [10.653, 4.464, 12.134], [7.223, 2.733, 6.716], [12.325, 4.98, 4.52], [6.187, 9.114, 10.119], [3.616, 8.936, 6.973], [6.737, 5.995, 12.541], [8.993, 11.377, 11.637], [11.543, 0.354, 1.763], [9.25, 0.08, 2.358], [2.441, 0.71, 2.051], [11.459, 3.03, 5.514], [11.104, 2.625, 2.288], [8.819, 8.232, 7.967], [11.117, 9.62, 1.422], [2.267, 0.065, 8.442], [3.364, 11.093, 9.273], [9.419, 3.418, 0.868], [7.081, 8.172, 0.488], [7.946, 11.946, 4.001], [4.687, 5.046, 12.674], [2.289, 1.116, 4.339], [0.51, 4.765, 9.327], [3.13, 9.239, 2.078], [8.191, 1.452, 0.766], [12.762, 8.421, 8.279], [12.547, 11.199, 2.493], [3.633, 6.3, 11.059], [0.417, 12.509, 11.258], [4.727, 0.154, 1.896], [1.864, 3.192, 1.526], [1.343, 5.704, 11.342], [0.235, 0.866, 7.8], [9.844, 2.092, 4.132], [2.011, 7.154, 1.773], [9.674, 7.952, 10.157], [5.231, 11.581, 0.131], [9.253, 10.983, 1.035], [5.714, 0.219, 9.413], [12.594, 6.196, 7.68], [7.184, 5.663, 10.22], [2.158, 3.594, 6.543], [12.374, 9.15, 12.376], [6.593, 10.998, 8.792], [3.075, 2.807, 10.856], [12.081, 2.659, 11.572], [4.311, 12.301, 11.043], [0.613, 1.952, 5.805], [3.434, 6.169, 8.738], [6.483, 3.678, 2.811], [5.343, 6.529, 4.924], [11.213, 7.036, 4.444], [8.036, 3.511, 4.615], [4.981, 9.298, 0.624], [11.691, 5.793, 0.924], [11.484, 0.523, 12.343], [3.319, 5.107, 1.722], [1.143, 5.597, 5.937], [7.399, 7.599, 4.422], [4.598, 4.677, 3.651], [1.81, 11.228, 1.56], [4.343, 8.502, 11.445], [8.758, 10.553, 8.071], [5.98, 1.978, 1.251], [6.765, 7.401, 8.666], [9.377, 7.835, 5.706], [7.223, 3.696, 8.904], [6.719, 2.039, 10.441], [4.99, 7.017, 7.209], [3.702, 2.949, 4.945], [12.325, 2.629, 9.25], [0.438, 7.109, 0.016], [10.555, 7.456, 2.229], [9.325, 4.618, 8.438], [11.587, 9.209, 10.165], [10.638, 2.919, 7.707], [12.762, 4.205, 2.356], [2.426, 0.644, 10.669], [5.349, 1.671, 5.909], [9.56, 5.678, 10.455], [2.133, 8.209, 8.696], [5.702, 11.593, 3.477], [8.439, 0.77, 11.463]]}}, "structure_relaxed_by_dft": {"cubic_cell_side_angstrom": 12.892, "positions_angstrom": {"H": [[12.817, 12.094, 9.934], [6.857, 9.024, 4.614], [2.835, 12.808, 5.138], [9.58, 2.276, 11.036], [6.004, 0.839, 4.794], [8.52, 0.544, 8.636], [11.226, 5.67, 7.269], [8.999, 11.118, 6.804], [4.473, 7.594, 4.406], [2.958, 8.93, 5.694], [12.461, 9.307, 7.128], [5.067, 11.516, 4.855], [8.96, 5.585, 7.399], [9.108, 0.369, 6.301], [8.483, 4.976, 4.762], [1.122, 7.042, 3.038], [9.632, 9.279, 5.363], [12.296, 8.045, 4.799], [8.507, 10.2, 3.156], [8.358, 11.577, 5.12], [8.221, 11.181, 1.003], [6.695, 11.895, 12.765], [12.346, 10.956, 3.911], [5.475, 10.213, 2.922], [1.98, 6.698, 5.399], [11.306, 11.947, 8.624], [12.109, 12.844, 7.641], [3.464, 9.282, 3.577]], "Si": [[5.101, 2.82, 12.054], [4.418, 0.231, 7.498], [8.187, 8.929, 11.733], [4.857, 10.818, 7.477], [8.2, 7.221, 2.409], [7.855, 5.064, 1.591], [2.496, 9.415, 10.583], [1.277, 10.574, 12.226], [10.476, 11.106, 9.509], [2.632, 3.963, 8.826], [1.289, 3.542, 12.23], [8.839, 1.328, 7.406], [10.627, 4.458, 12.184], [7.102, 2.815, 6.768], [12.264, 4.977, 4.559], [6.316, 9.155, 10.318], [3.638, 8.897, 7.023], [6.67, 5.916, 12.616], [9.877, 12.252, 11.41], [11.4, 0.355, 1.812], [9.19, 0.372, 2.661], [2.406, 0.647, 2.094], [11.441, 2.973, 5.532], [11.083, 2.658, 2.31], [8.826, 8.186, 8.048], [11.003, 9.64, 1.23], [2.307, 0.03, 8.444], [3.366, 11.043, 9.295], [9.388, 3.466, 0.938], [6.952, 8.044, 0.619], [8.037, 11.518, 3.671], [4.622, 4.997, 12.711], [2.276, 1.084, 4.371], [0.49, 4.768, 9.341], [3.1, 9.246, 2.135], [8.138, 1.507, 0.857], [12.739, 8.386, 8.274], [12.388, 11.189, 2.431], [3.634, 6.307, 11.093], [0.503, 12.473, 11.256], [4.719, 0.141, 1.929], [1.818, 3.189, 1.558], [1.336, 5.711, 11.353], [0.316, 0.933, 7.835], [9.748, 2.17, 4.13], [1.972, 7.157, 1.808], [9.716, 7.852, 10.227], [5.248, 11.614, 0.123], [9.219, 10.635, 0.042], [5.753, 0.225, 9.456], [12.57, 6.168, 7.684], [7.186, 5.701, 10.298], [2.185, 3.599, 6.56], [12.423, 9.123, 12.336], [6.633, 10.992, 8.949], [3.034, 2.797, 10.9], [12.074, 2.685, 11.576], [4.308, 12.28, 11.027], [0.638, 1.98, 5.817], [3.436, 6.116, 8.771], [6.44, 3.711, 2.838], [5.337, 6.532, 5.01], [11.199, 7.08, 4.459], [7.957, 3.57, 4.669], [4.954, 9.338, 0.671], [11.669, 5.817, 0.949], [11.639, 0.539, 12.399], [3.288, 5.099, 1.774], [1.135, 5.594, 5.945], [7.386, 7.62, 4.56], [4.572, 4.697, 3.713], [1.716, 11.182, 1.566], [4.372, 8.505, 11.486], [8.723, 10.5, 8.122], [5.915, 2.007, 1.283], [6.761, 7.455, 8.774], [9.393, 7.852, 5.776], [7.127, 3.782, 8.916], [6.681, 2.093, 10.43], [5.008, 6.994, 7.3], [3.703, 2.918, 4.953], [12.303, 2.64, 9.251], [0.438, 7.096, 0.025], [10.514, 7.507, 2.225], [9.28, 4.549, 8.434], [11.587, 9.151, 10.165], [10.582, 2.839, 7.706], [12.737, 4.231, 2.395], [2.45, 0.648, 10.669], [5.353, 1.62, 5.901], [9.565, 5.596, 10.457], [2.113, 8.121, 8.682], [5.693, 11.569, 3.504], [8.573, 1.252, 11.473]]}}, "run_times": ["melt and quenches on learned NEPs in LAMMPS, and an anneal on PET-MAD-S 1.6, 6 runs (121 to 122 atoms): 4,184 to 5,518 s each on 4 vCPUs (AMD EPYC).", "r²SCAN+rVV10 relaxation in VASP, 6 runs (121 to 122 atoms): 327 to 1,004 s each on 16 vCPUs (AMD EPYC, Intel Xeon).", "r²SCAN response to a field in VASP, 2 runs (121 atoms): 948 to 1,074 s each on 16 vCPUs (AMD EPYC).", "r²SCAN+rVV10 force constants in VASP, with no result: 427 s on 16 vCPUs (AMD EPYC).", "r²SCAN+rVV10 elastic constants in VASP, 6 runs (121 to 122 atoms): 613 to 912 s each on 16 vCPUs (AMD EPYC, Intel Xeon).", "HSE06 levels in VASP, 4 runs (121 to 122 atoms): 68 to 95 s each on 16 vCPUs (AMD EPYC, Intel Xeon).", "r²SCAN optical spectrum in VASP, 4 runs (121 to 122 atoms): 328 to 491 s each on 16 vCPUs (AMD EPYC, Intel Xeon).", "r²SCAN response to a field in VASP, with no result, 2 runs: 67 to 86 s each on 16 vCPUs (AMD EPYC).", "r²SCAN+rVV10 force constants in VASP (121 atoms): 764 s on 16 vCPUs (AMD EPYC)."]}